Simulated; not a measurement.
{"property": "migration barrier of a dopant or an impurity", "host": "Si2N2O", "host_structure": "orthorhombic", "guest": "Ag", "defect": "interstitial Ag", "charge": 0, "unpaired_electrons": 1, "choice_of_charge": "A rough first look in r²SCAN tried the charges +2, +1 and 0, and set aside +2, for which it had no lowest form that held its carriers. This one was taken as the lowest of the rest over part of the gap. It needn't be the stable one at a given Fermi level.", "definition": "The highest point of the lowest path that was found on which the guest can travel without end in at least one direction, counted from the defect's lowest form (a form is a relaxed local minimum), at a fixed charge and spin. As for diffusion in equilibrium, the path needn't pass through that form, though a guest that starts there has to get out of it first. The guest may take a host atom's site while that atom stays beside it (within 3.3 Å for the lowest form, unless the path has a lower one, and about 4.7 Å on the way, or 0.3 Å more in the larger cell). It leaves out the energy to form the defect, and any trapping at others.", "method": "Plane-wave PAW DFT in our DFT code, on the host's r²SCAN lattice, with the supercell fixed and all atoms free. Forms were relaxed from many starts and joined by climbing-image elastic bands, in r²SCAN at 420 eV, in 80 sites with one mean-value k-point. The search then went on from its low forms and hops in 240 sites with the Γ point. In all it took 87 relaxations and 37 bands in r²SCAN. r²SCAN's barrier is from single points on the deciding structures, at 520 eV with one mean-value k-point. HSE06's adds to each of those the change from r²SCAN to HSE06 in the 80-site cell, where both relaxed the forms and the bands. HSE06 had no search of its own. The number of unpaired electrons was held, and a path on which it changes could be lower. There is no zero-point, thermal, spin–orbit or added dispersion term.", "known_errors": "Against measured barriers of interstitials, r²SCAN missed 13 in covalent semiconductors, mostly silicon, by 0.11 eV on average (at worst 0.75 too low); 5 of H, Li and He in TiO₂, SnO₂ and In₂O₃ by 0.42 eV on average (at worst 1.15 too low); and 10 loosely measured ones, most in nitrides, by 0.43 eV on average (at worst 1.15 too low). HSE06 did about as well. None was of a halogen or in HfO₂, ZrO₂ or Al₂O₃, and a measured barrier can include trapping or be along a harder direction. The search can miss a lower form or path. A second one, with other random starts and twice the effort, moved 3 of 97 barriers by over 0.1 eV. VASP, on the same structures, came within 0.02 eV of 18 r²SCAN barriers of closed-shell defects in hosts with a gap, on average, and 0.11 at worst.", "migration_barrier_eV": {"r2SCAN": 0.48, "HSE06": 0.47}, "r2SCAN_barrier_is_for_travel": "along [0 0 1]", "directions": {"about": "These are r²SCAN's as relaxed, and those by extent count from form A. Directions and planes are in the conventional cell, and stand for their equivalents, which together may span more dimensions than one path does. All but the lowest had a lighter search, and so are upper bounds.", "r2SCAN_barriers_by_extent_of_travel_eV": {"along [0 0 1]": 0.48}}, "path": {"about": "Structures and energies here are r²SCAN's as relaxed, before the final single points, and energies count from form A. A letter stands for all of a form's copies by symmetry, and a hop may be taken either way. Up to five of the lowest forms are listed, with those on the path. Other atoms than those named may lie well off their sites.", "forms": {"A": {"r2SCAN_energy_eV": 0.0, "is": "Ag between the sites. Nearest to the guest are 2 O at 2.51 to 2.57 Å, 2 N at 2.63 Å, 4 Si at 2.90 to 3.03 Å, 1 O at 2.91 Å and 4 N at 2.96 to 3.03 Å."}}, "hops": [{"hop": 1, "between": ["A", "A"], "largest_moves": "Ag by 2.7 Å", "r2SCAN_energies_along_it_eV": [0.0, 0.25, 0.45, 0.48, 0.39, 0.12, 0.0], "is_the_highest": true, "its_moments_or_occupations_change_on_the_way": true}], "a_sequence_of_hops_that_repeats": [1], "at_the_highest_saddle": "Nearest to the guest are 1 O at 2.33 Å, 1 O at 2.61 Å, 4 N at 2.63 to 2.76 Å and 2 Si at 2.69 Å."}, "r2SCAN_as_relaxed_by_sites_in_the_supercell_eV": {"80": 0.46, "240": 0.48, "80, for the larger cell's form and saddle": 0.46}, "structures": {"about": "The cells are the host's r²SCAN ones. The atoms are those within 4.5 Å of the guest, in Å from it, as r²SCAN relaxed them. The saddle needn't lie beside the lowest form.", "space_group": "Cmc2_1 (36)", "conventional_cell_ang": [[8.884, 0.0, 0.0], [0.0, 5.501, 0.0], [0.0, 0.0, 4.856]], "supercell_ang": [[8.884, 11.003, 0.0], [8.884, -11.003, 0.0], [8.884, 0.0, -14.568]], "lowest_form": ["Ag 0.00 0.00 0.00", "O 0.00 2.47 -0.41", "O 0.00 -0.98 2.37", "N 2.02 -1.47 -0.83", "N -2.02 -1.47 -0.83", "Si 2.89 -0.20 -0.04", "Si -2.89 -0.20 -0.04", "O 0.00 -1.02 -2.73", "N 2.53 1.32 -0.80", "N -2.53 1.32 -0.80", "Si 1.59 2.58 -0.05", "Si -1.59 2.58 -0.05", "N 2.54 -0.08 1.65", "N -2.54 -0.08 1.65", "Si 1.59 -1.30 2.42", "Si -1.59 -1.30 2.42", "Si 1.59 -1.31 -2.50", "Si -1.59 -1.31 -2.50", "O 0.00 -3.25 -0.32", "Si 1.58 -2.95 -0.05", "Si -1.58 -2.95 -0.05", "N 1.93 2.69 1.63", "N -1.93 2.69 1.63", "N 1.93 -2.81 1.63", "N -1.93 -2.81 1.63", "Si 2.88 1.45 2.39", "Si -2.88 1.45 2.39", "Si 2.88 1.46 -2.48", "Si -2.88 1.46 -2.48", "N 2.49 -0.05 -3.23", "N -2.50 -0.05 -3.23", "O 4.46 -0.52 -0.29", "O -4.46 -0.52 -0.29"], "highest_saddle": ["Ag 0.00 0.00 0.00", "O 0.00 2.20 0.75", "O 0.00 -1.50 -2.13", "N 2.00 -1.70 0.13", "N -2.01 -1.70 0.13", "Si -1.55 -1.53 -1.57", "Si 1.55 -1.53 -1.57", "N 2.52 1.10 0.17", "N -2.52 1.11 0.17", "Si -1.62 2.38 0.93", "Si 1.62 2.38 0.93", "Si -2.90 -0.43 0.90", "Si 2.90 -0.43 0.90", "O 0.00 -1.19 3.08", "N -2.51 -0.28 -2.28", "N 2.51 -0.28 -2.28", "Si -2.87 1.23 -1.53", "Si 2.87 1.23 -1.53", "O 0.00 -3.47 0.64", "N -2.50 -0.28 2.57", "N 2.50 -0.28 2.57", "Si 1.58 -3.19 0.90", "Si -1.58 -3.19 0.90", "N -1.94 2.47 -2.28", "N 1.94 2.47 -2.28", "Si -1.57 -1.53 3.33", "Si 1.57 -1.53 3.33", "N -1.97 2.49 2.60", "N 1.97 2.49 2.60", "N -2.01 -3.04 -2.29", "N 2.01 -3.04 -2.29", "N -1.99 3.85 0.14", "N 1.99 3.85 0.14", "N -1.94 -3.04 2.58", "N 1.94 -3.04 2.58"]}, "warnings_in_any_run_including_those_set_aside": {"cutoff_below_recommended": "The cutoff of 420 eV is below the recommended 500 eV.", "lost_moment": "An atom or the cell lost its initial magnetic moment.", "changed_spin": "The magnetic moment of an atom or the cell changed by 0.1 Bohr magnetons between two SCF runs.", "neb_electronic_states": "The barrier may be based on energies from two different electronic states.", "neb_end_point": "The last end point is at least 4.307 eV higher than another geometry on the same side of the energy maximum, so the barrier from this end point is underestimated."}, "run_times": ["a first look at one charge, with several r²SCAN relaxations side by side, in our DFT code (81 atoms): 216 s on 16 vCPUs (AMD EPYC).", "a stretch of the search, which is many r²SCAN relaxations and elastic bands, in our DFT code, 3 runs (81 to 241 atoms): 1,149 to 6,502 s each on 16 vCPUs (AMD EPYC).", "r²SCAN single point, in our DFT code, 2 runs (81 atoms): 14 to 15 s each on 16 vCPUs (AMD EPYC).", "r²SCAN single point, at the higher cutoff and on the finer mesh, in our DFT code, 2 runs (241 atoms): 82 to 96 s each on 16 vCPUs (AMD EPYC).", "relaxations in r²SCAN and then in HSE06, in our DFT code (81 atoms): 120 s on 16 vCPUs (AMD EPYC).", "elastic bands in r²SCAN and then in HSE06, with their ends' relaxations, in our DFT code (81 atoms): 674 s on 16 vCPUs (AMD EPYC).", "HSE06 single point, in our DFT code (81 atoms): 70 s on 16 vCPUs (AMD EPYC)."]}